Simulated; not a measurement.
{"formula": "KNa2ZrF8", "space_group": "P2/m", "property": "band gap", "method": {"name": "HSE06, without phonons or spin–orbit coupling", "program": "dft", "known_error": "We have no test on such magnets, and in our tests on 44 magnetic insulators of 3d metals HSE06 missed the measured gap by 0.7 eV on average."}, "notes": ["Whether the gap is direct is judged in the zone of the magnetic cell, which is twice as large as the crystal's primitive cell and folds its bands.", "The remaining notes are on the crystal's structure and ground state.", "r²SCAN can choose the wrong magnetic order, or give one to a crystal that really has none."], "caution": "The crystal's structure or ground state is in some doubt; see the notes after the results.", "structure": {"cell": {"a": 4.72, "b": 7.487, "c": 5.26, "beta": 90.2}, "sites": [["K", "1a", 0, 0, 0], ["Na", "2l", 0.5, 0.2685, 0.5], ["Zr", "1b", 0, 0.5, 0], ["F", "2m", 0.209, 0, 0.5315], ["F", "2n", 0.2483, 0.5, 0.6875], ["F", "4o", 0.2356, 0.3022, 0.1513]], "relaxed_in": "r²SCAN", "starting_structure": "a calculated one from the Alexandria database"}, "values": {"band_gap_eV": 4.24, "gap_type": "direct", "least_direct_gap_eV": 4.24, "sizes_of_the_largest_moments_within_atomic_spheres_μB": {"F": 0.48}}, "ground_state": {"method": "r²SCAN", "program": "dft", "energy_above_hull_meV_per_atom": 60, "band_gap_eV": 2.41, "magnetic_order": "antiferromagnetic"}, "notes_on_the_results": {"notes": ["The remaining notes are on the crystal's structure and ground state.", "Started from a learned potential's guess instead, DFT relaxes the crystal into another form, with space group P2/m and 15.97 Å³ per atom, which is 12 meV per atom lower, and which the energy above the hull doesn't count."]}, "run_times": {"this_property": ["HSE06 single point with band energies (24 atoms, 3×3×3 k-mesh, bands at 7 k-points, spin-polarised): 99 s on 16 vCPUs (Intel Xeon)."]}}